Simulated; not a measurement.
{"formula": "MgS", "space_group": "R3m", "property": "spin–orbit splittings at the band edges", "method": {"name": "r²SCAN with spin–orbit coupling", "program": "dft", "known_error": "In our tests on 11 semiconductors with no atom heavier than tellurium, r²SCAN's split-off energies were typically 5% under the measured ones (in Carrier and Wei, arXiv:cond-mat/0403409), while its gaps are usually too narrow, and its spin splittings have had only one test against measurement (Sakano et al., arXiv:1205.3005)."}, "notes": ["The bands, and so the gap, were made self-consistent with spin–orbit coupling, with no atom moved.", "The remaining notes are on the crystal's structure and ground state.", "The gap in r²SCAN is typically 20 to 30% too narrow, by our tests."], "caution": "Some of these results are doubtful; see the notes after them.", "values": {"r²SCAN_gap_without_the_coupling_eV": 4.14, "r²SCAN_gap_with_the_coupling_eV": 4.12, "valence_top_at": "Γ", "conduction_bottom_at": "Γ", "valence_spin_splitting_meV": 0, "valence_spin_splitting_coefficient_α_eV_Å": "under 0.05", "conduction_spin_splitting_meV": 0, "conduction_spin_splitting_coefficient_α_eV_Å": "under 0.05"}, "structure": {"cell": {"a": 4.021, "c": 77.766}, "sites": [["Mg", "3a", 0, 0, 0], ["Mg", "3a", 0, 0, 0.0832], ["Mg", "3a", 0, 0, 0.1664], ["Mg", "3a", 0, 0, 0.2496], ["Mg", "3a", 0, 0, 0.6248], ["Mg", "3a", 0, 0, 0.7083], ["Mg", "3a", 0, 0, 0.7915], ["Mg", "3a", 0, 0, 0.8747], ["S", "3a", 0, 0, 0.0316], ["S", "3a", 0, 0, 0.1148], ["S", "3a", 0, 0, 0.198], ["S", "3a", 0, 0, 0.2812], ["S", "3a", 0, 0, 0.6564], ["S", "3a", 0, 0, 0.7398], ["S", "3a", 0, 0, 0.823], ["S", "3a", 0, 0, 0.9062]], "relaxed_in": "r²SCAN", "starting_structure": "a guess, made by putting other elements into another crystal's structure, and relaxing or resizing it with learned potentials"}, "ground_state": {"method": "r²SCAN", "program": "dft", "energy_above_hull_meV_per_atom": 25, "magnetic_order": "none"}, "notes_on_the_results": {"notes": ["Without the coupling, the valence edge at Γ has three levels within 62 meV. With it, the second pair of levels there lies 48 meV lower than the first, and the third 114 meV lower. The closest fit to one threefold level has a split-off energy of 78 meV. That doesn't count as a value, since without the coupling another level lies only 78 meV beyond them, and may be among those pairs.", "Without the coupling, the conduction edge isn't a threefold level that lies clear of the other bands, so it gets no split-off energy.", "Spins at the valence edge: the band's two branches lie within 1 meV of each other. Near Γ they have no splitting that is linear in k, or one with a coefficient under 0.05 eV Å. The fit gives about 0.031, which is too small to be resolved here.", "Spins at the conduction edge: the band's two branches lie within 1 meV of each other. Near Γ they have no splitting that is linear in k, or one with a coefficient under 0.05 eV Å.", "The remaining notes are on the crystal's structure and ground state.", "The crystal lies 25 meV per atom above another structure of this formula, a measured one (COD 9008672) in space group Fm-3m."]}, "run_times": {"this_property": ["r²SCAN+SOC single point with band energies (16 atoms, 49 k-points, with a search for the band edges over many further k-points): 38 s on 16 vCPUs (AMD EPYC)."]}}